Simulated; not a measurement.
{"formula": "BaAuAl2", "space_group": "R-3m", "property": "Bader charges", "method": {"name": "r²SCAN, with Bader's analysis of the density", "program": "our DFT code", "known_error": "In our tests on over 100 crystals, our DFT code's and VASP's mean charges of an element differed by 0.01 e in the median, and by about 0.3 e at most, in perchlorates, where our DFT code's match a calculation with all the electrons."}, "notes": ["A Bader charge is not an oxidation state: in a salt it's usually smaller, and in an alloy it also counts how the atoms share the space.", "Our own script averages the atoms' charges, and gives any maximum of the density on a bond between two like atoms of a non-metal or metalloid to those atoms.", "Electrons between the atoms, as in an electride, count as an atom's unless the density has a maximum there.", "The values leave out spin–orbit coupling."], "caution": "The crystal's structure or ground state is in some doubt; see the notes after the results.", "structure": {"cell": {"a": 4.407, "c": 18.645}, "sites": [["Ba", "3a", 0, 0, 0], ["Au", "3b", 0, 0, 0.5], ["Al", "6c", 0, 0, 0.1988]], "relaxed_in": "r²SCAN", "starting_structure": "a calculated one from the Alexandria database"}, "values": {"mean_charges_e": {"Ba": 1.15, "Au": -3.16, "Al": 1.01}, "mean_basin_volumes_Å3": {"Ba": 31.3, "Au": 40.2, "Al": 16.5}}, "ground_state": {"method": "r²SCAN", "program": "our DFT code", "energy_above_hull_meV_per_atom": 53, "magnetic_order": "ferromagnetic"}, "notes_on_the_results": {"notes": ["The remaining notes are on the crystal's structure and ground state.", "Another structure of this formula, one from Alexandria in space group Cmcm, lies 52 meV per atom below the crystal.", "DFT often gives a metal weak moments that the real one lacks, so this one's may not be real."]}, "run_times": {"this_property": ["Our DFT code, r²SCAN single point with Bader charges (4 atoms, 2,646 k-points, spin-polarised): 35 s on 16 vCPUs (Intel Xeon)."]}}